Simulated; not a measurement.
{"formula": "Cs2NaLuBi2", "space_group": "Ibam", "property": "Bader charges", "method": {"name": "r²SCAN+rVV10, with Bader's analysis of the density", "program": "our DFT code", "known_error": "In our tests on over 100 crystals, our DFT code's and VASP's mean charges of an element differed by 0.01 e in the median, and by about 0.3 e at most, in perchlorates, where our DFT code's match a calculation with all the electrons."}, "notes": ["A Bader charge is not an oxidation state: in a salt it's usually smaller, and in an alloy it also counts how the atoms share the space.", "Our own script averages the atoms' charges, and gives any maximum of the density on a bond between two like atoms of a non-metal or metalloid to those atoms.", "The values leave out spin–orbit coupling.", "The remaining notes are on the crystal's structure and ground state.", "Without spin–orbit coupling, the gap in r²SCAN+rVV10 of a compound of Pb, Bi or Po can be far wider than the real one, as it is in PbTe and Bi₂Te₃.", "With spin–orbit coupling a gap in r²SCAN+rVV10 is usually too narrow, so it needn't be nearer the real one than the gap without."], "structure": {"cell": {"a": 7.598, "b": 17.593, "c": 7.508}, "sites": [["Cs", "8j", 0.2181, 0.1788, 0], ["Na", "4a", 0, 0, 0.25], ["Lu", "4b", 0.5, 0, 0.25], ["Bi", "8j", 0.2239, 0.4047, 0]], "relaxed_in": "r²SCAN+rVV10", "starting_structure": "a guess, made by putting other elements into another crystal's structure, and relaxing or resizing it with learned potentials"}, "values": {"mean_charges_e": {"Cs": 0.68, "Na": 0.79, "Lu": 1.53, "Bi": -1.84}, "mean_basin_volumes_Å3": {"Cs": 44.3, "Na": 11.4, "Lu": 20.3, "Bi": 64.5}}, "ground_state": {"method": "r²SCAN+rVV10", "program": "our DFT code", "energy_above_hull_meV_per_atom": 0, "magnetic_order": "none"}, "run_times": {"this_property": ["Our DFT code, r²SCAN+rVV10 single point with Bader charges (12 atoms, 75 k-points): 84 s on 4 vCPUs (Intel Xeon)."]}}